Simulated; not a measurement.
{"formula": "MgPd5", "space_group": "Cmmm", "property": "surface energy and work function", "of": {"face": "(0 0 1)", "terminations": ["MgPd2, with 3 Pd at 1.96 Å beneath it as cut", "3 Pd, with MgPd2 at 1.96 Å beneath it as cut"]}, "method": {"name": "r²SCAN on a slab", "program": "dft", "known_error": "In our r²SCAN tests, work functions were 0.2 eV too low on average and up to 0.7 (37 faces of 16 crystals), and five elements' mean surface energies within 21% of measurement; compounds' are untested."}, "notes": ["The surface stress is rough: in our test on one face of a metal, it went from 0.8 to 1.9 N/m with the mesh and the thickness.", "The cut breaks 34.8 Pd–Pd (2.76 to 2.80 Å) and 17.4 Mg–Pd (2.76 to 2.79 Å) bonds per nm², for the two new faces together.", "The slab's two sides differ, so its energy and stress are their means, and any pair of numbers is in the order of the terminations.", "The slab is bare and stoichiometric. A learned potential (PET-OMat) chose its cut and starting positions, from which r²SCAN relaxed it, with its middle held. A reconstruction may have been missed, and no other thickness was tried."], "caution": "The crystal's structure or ground state is in some doubt; see the notes after the results.", "structure": {"cell": {"a": 3.868, "b": 11.887, "c": 3.93}, "sites": [["Mg", "2a", 0, 0, 0], ["Pd", "2c", 0.5, 0, 0.5], ["Pd", "4i", 0, 0.3341, 0], ["Pd", "4j", 0, 0.1666, 0.5]], "relaxed_in": "r²SCAN", "starting_structure": "a calculated one from the Alexandria database", "slab": {"atoms": 24, "thickness_A": 15.7, "surface_cell": {"a": 3.87, "b": 6.25, "gamma": 108.0}}}, "values": {"mean_surface_energy_J_per_m2": 1.65, "work_function_eV": [4.5, 4.98], "mean_tensile_surface_stress_averaged_over_directions_N_per_m": 1.8, "outer_atoms_move_out_from_slab_middle_A": [{"Mg": 0.01, "Pd": -0.04}, {"Pd": -0.05}]}, "ground_state": {"method": "r²SCAN", "program": "dft", "energy_above_hull_meV_per_atom": 0, "magnetic_order": "none"}, "notes_on_the_results": {"notes": ["The remaining notes are on the crystal's structure and ground state.", "Learned potentials relaxed some other structures of this formula and put them higher, and DFT didn't calculate them, so one may still be lower."]}, "run_times": {"this_property": ["The learned potential PET-OMat, first guess at the structure, which DFT may not use (6 atoms): 6 s on 4 vCPUs (AMD EPYC).", "The learned potential PET-OMat, screening and relaxations of candidate slabs, 3 runs (at most 112 atoms): from 17 s (1 face) to 3.1 min (14 faces) on 16 vCPUs (AMD EPYC), summing to 4.5 min.", "r²SCAN relaxation in a fixed cell, 3 runs (cell with vacuum): from 21 s (18 atoms, 100 k-points, 4 steps) to 42 s (24 atoms, 60 k-points, 4 steps) on 16 vCPUs (AMD EPYC), summing to 1.7 min.", "r²SCAN single point, 5 runs: from 11 s (6 atoms, 3,332 k-points) to 3.4 min (30 atoms, 80 k-points, cell with vacuum) on 16 vCPUs, summing to 5.8 min.", "r²SCAN single point (6 atoms, 2,156 k-points): 61 s on 4 vCPUs (Intel Xeon).", "Together these used 3.3 vCPU-hours.", "These runs were for 3 cuts of its faces together."]}}